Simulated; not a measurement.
{"formula": "TlZnGaO4", "space_group": "R3m", "property": "effective masses", "method": {"name": "r²SCAN without spin–orbit coupling or phonons, as the bare bands' conductivity masses, averaged over each edge's carriers at 300 K", "program": "The DFT code and BoltzTraP2 26.3.1"}, "notes": ["A carrier's mass is the harmonic mean over directions.", "The distance to the next band is the least at one k-point, among the states within 0.1 eV of the edge.", "Spin–orbit coupling on its heavy atoms can change the masses markedly.", "The remaining notes are on the crystal's structure and ground state.", "The gap of an oxide of Zn, Cd, In or tetravalent Sn in r²SCAN is often half the real one."], "caution": "Some of these results are doubtful; see the notes after them.", "values": {"electron_mass_mₑ": 0.19, "electron_masses_by_direction_mₑ": {"in the ab plane": 0.19, "along c": 0.2}, "electron_density_of_states_mass_mₑ": 0.18, "effective_density_of_conduction_states_at_300_K_per_cm3": 2e+18, "conduction_bottom_at": "Γ", "distance_to_the_next_conduction_band_eV": 3.3, "hole_mass_mₑ": 2.6, "hole_masses_by_direction_mₑ": {"in the ab plane": 1.8, "along c": 18}, "hole_density_of_states_mass_mₑ": 6.2, "effective_density_of_valence_states_at_300_K_per_cm3": 3.9e+20, "valence_top_at": "Γ", "distance_to_the_next_valence_band_eV": 0.0}, "structure": {"cell": {"a": 3.379, "c": 25.946}, "sites": [["Tl", "3a", 0, 0, 0], ["Zn", "3a", 0, 0, 0.2136], ["Ga", "3a", 0, 0, 0.7861], ["O", "3a", 0, 0, 0.1211], ["O", "3a", 0, 0, 0.2897], ["O", "3a", 0, 0, 0.7117], ["O", "3a", 0, 0, 0.8613]], "relaxed_in": "r²SCAN", "starting_structure": "a calculated one, made by putting other elements into a structure from the Materials Project or the Crystallography Open Database and relaxing it with the learned potential PET-OMat"}, "ground_state": {"method": "r²SCAN", "program": "dft", "energy_above_hull_meV_per_atom": 41, "magnetic_order": "none"}, "notes_on_the_results": {"notes": ["Two bands meet at the valence top, to within 5 meV.", "The gap of these bands, 0.86 eV, is well under HSE06's with spin–orbit coupling, 1.94, so a light band's mass is probably too light."], "on_the_method": {"known_error": "These bands' gap is far from HSE06's, which our tests don't cover, and a light band's mass can then be off by a factor of two or more."}}, "run_times": {"this_property": ["r²SCAN single point with band energies, 7 runs (7 atoms, 338 k-points): from 5 s (bands at 1 k-point) to 28 s (bands at 320 k-points) on 4 vCPUs (Intel Xeon), summing to 2.2 min.", "BoltzTraP2, band interpolation and Boltzmann transport (7 atoms, 5 bands, 480 irreducible k-points): 41 s on 4 vCPUs (AMD EPYC).", "Together these used 12 vCPU-minutes."]}}